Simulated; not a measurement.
{"formula": "CaZrAs", "space_group": "P4/nmm", "property": "electric field gradients and quadrupole couplings", "method": {"name": "r²SCAN", "program": "dft", "known_error": "In our tests on 74 crystals, 83 quadrupole couplings of various elements lay typically 10% from the measured ones, and within 25% four times in five, though small ones can be far off."}, "notes": ["The gradients are for atoms at rest. Vzz is the tensor's principal value of largest size. A coupling is the size of eQVzz/h, for the isotope's tabulated quadrupole moment Q (Stone, IAEA, INDC(NDS)-0833, 2021)."], "caution": "Some of these results are doubtful; see the notes after them.", "structure": {"origin_choice": 2, "cell": {"a": 4.2, "c": 7.944}, "sites": [["Ca", "2c", 0.25, 0.25, 0.3492], ["Zr", "2a", 0.75, 0.25, 0], ["As", "2c", 0.25, 0.25, 0.7442]], "relaxed_in": "r²SCAN", "starting_structure": "a calculated one from the Alexandria database"}, "values": {"sites": {"Ca": {"Vzz_1e21_V_per_m2": -2.18, "asymmetry": 0.0, "isotope": "43Ca", "quadrupole_coupling_size_MHz": 2.15, "highest_NQR_line_MHz": 0.461}, "Zr": {"Vzz_1e21_V_per_m2": 2.58, "asymmetry": 0.0, "isotope": "91Zr", "quadrupole_coupling_size_MHz": 11.0, "highest_NQR_line_MHz": 3.3}, "As": {"Vzz_1e21_V_per_m2": 0.36, "asymmetry": 0.0, "Vzz_axis": "along c (towards a neighbouring Ca)", "isotope": "75As", "quadrupole_coupling_size_MHz": 2.69, "highest_NQR_line_MHz": 1.35}}}, "ground_state": {"method": "r²SCAN", "program": "dft", "energy_above_hull_meV_per_atom": 67, "magnetic_order": "none"}, "notes_on_the_results": {"notes": ["By Löwdin's projections, As's p orbital along the axis of Vzz holds 1.38 electrons, and the two across it 1.37 each on average. These counts move charge from anions to cations, so they compare only between sites with like neighbours, and to about 0.03 electron. In our tests an imbalance of under 0.2 electron followed the gradient poorly.", "At Ca and Zr, a coarser mesh of k-points may change the gradient by up to a quarter, or by 0.04 × 10²¹ V/m² where it is small."]}, "run_times": {"this_property": ["r²SCAN single point with electric field gradients (6 atoms, 2,744 k-points): 10 s on 16 vCPUs (AMD EPYC).", "r²SCAN single point with electric field gradients (6 atoms, 1,296 k-points): 19 s on 4 vCPUs (AMD EPYC).", "r²SCAN single point (6 atoms, 648 k-points): 11 s on 4 vCPUs (AMD EPYC).", "Together these used 4.7 vCPU-minutes."]}}